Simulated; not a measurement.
{"formula": "Sr3IBr5", "space_group": "Cmmm", "property": "relaxed structure and formation energy", "method": {"name": "r²SCAN+rVV10", "program": "dft"}, "notes": ["A learned potential took the relaxation's first steps, and DFT finished it. No distortion of lower symmetry was looked for, except any that an order of spins or orbitals brings, so the crystal may be unstable against one.", "The values with spin–orbit coupling rest on a further run, with no atom moved. All the others leave it out.", "The hull is built from a list of measured and predicted phases of these elements, in the same method. Most of those were relaxed by a learned potential and then loosely by DFT, which in a few left the potential's cell as it was.", "A label such as Sr1 counts that element's sites, in the structure's order.", "Our list of phases has no other structure of this formula, so none was compared.", "The gap of a halide in r²SCAN+rVV10 is typically 25 to 35% too narrow, by our tests.", "With spin–orbit coupling a gap in r²SCAN+rVV10 is usually too narrow, so it needn't be nearer the real one than the gap without."], "values": {"formation_energy_eV_per_atom": -2.284, "energy_above_hull_meV_per_atom": 70, "cohesive_energy_eV_per_atom": 3.92, "band_gap_eV": 4.64, "gap_is_direct": true, "least_direct_gap_eV": 4.64, "density_g_per_cm3": 3.65, "volume_Å3_per_atom": 39.87, "magnetic_order": "none", "formation_energy_with_spin_orbit_eV_per_atom": -2.278, "band_gap_with_spin_orbit_eV": 4.5, "least_direct_gap_with_spin_orbit_eV": 4.5, "dimensions_of_bonding": 3, "is_polar": false, "nearest_neighbours_Å": {"Sr–Br": 3.01, "Sr–I": 3.22}, "neighbours": {"Sr1 and Sr4": "4 Br at 3.02 to 3.05 Å and 2 I at 3.22 to 3.25 Å [SrBr₄I₂ octahedron, angles 79 to 102°]", "Sr2 and Sr3": "6 Br at 3.01 to 3.07 Å [SrBr₆ octahedron, angles 79 to 101°]", "I": "3 Sr (1 at 3.22 and 2 at 3.25 Å)", "Br1, Br2 and Br4": "3 Sr at 3.01 to 3.05 Å", "Br3": "3 Sr (1 at 3.04 and 2 at 3.07 Å)"}, "lowest_mixture_of_other_formulas": [{"formula": "SrBr2", "space_group": "P4/n", "share_of_atoms": 0.667, "formation_energy_eV_per_atom": -2.424, "structure_is_from": "the Materials Project"}, {"formula": "SrIBr", "space_group": "Pnma", "share_of_atoms": 0.333, "formation_energy_eV_per_atom": -2.214, "structure_is_from": "our own calculations"}], "energy_above_that_mixture_meV_per_atom": 70}, "structure": {"cell": {"a": 9.908, "b": 30.892, "c": 4.689}, "sites": [["Sr", "2a", 0, 0, 0], ["Sr", "2c", 0.5, 0, 0.5], ["Sr", "4i", 0, 0.3375, 0], ["Sr", "4j", 0, 0.1773, 0.5], ["I", "4i", 0, 0.1044, 0], ["Br", "4h", 0.1962, 0, 0.5], ["Br", "4i", 0, 0.2388, 0], ["Br", "4i", 0, 0.4359, 0], ["Br", "8q", 0.1953, 0.3315, 0.5]], "relaxed_in": "r²SCAN+rVV10", "before_relaxation": {"source": "a calculated one from the Alexandria database", "space_group": "Cmmm", "cell": {"a": 10.081, "b": 31.358, "c": 4.747}, "sites": [["Sr", "2a", 0, 0, 0], ["Sr", "2c", 0.5, 0, 0.5], ["Sr", "4i", 0, 0.337, 0], ["Sr", "4j", 0, 0.1764, 0.5], ["I", "4i", 0, 0.1044, 0], ["Br", "4h", 0.1955, 0, 0.5], ["Br", "4i", 0, 0.2379, 0], ["Br", "4i", 0, 0.436, 0], ["Br", "8q", 0.1944, 0.3318, 0.5]]}}, "notes_on_the_results": {"notes": ["Through their 2 I and 4 Br, Sr1 and Sr4 each share edges with 2 Sr, and corners with 8 Sr (Sr–Br/I–Sr 129 to 134°). Through their 6 Br, Sr2 and Sr3 each share edges with 2 Sr, and corners with 8 Sr (Sr–Br–Sr 129 to 130°).", "The formation energy is relative to fcc Sr (ferromagnetic in r²SCAN+rVV10, unlike the real metal; the moments lower that metal by about 8 meV per Sr atom), solid I₂ and solid Br₂.", "The relaxed crystal is itself among the listed phases, one from Alexandria.", "No moments survive from a start with parallel spins.", "The band gap is direct, at Γ."], "on_the_method": {"known_error": "On compounds with a large volume per atom in our tests, it missed measured formation enthalpies by 0.06 eV per atom and volumes by 1.7% on average. Its competing phases and elements may have used any of our builds. Put on one zero, their energies agreed within 0.13 meV per atom in nine of ten, but about one magnetic run in fifty ended in another state."}}, "run_times": {"relaxation_and_ground_state": ["The learned potential PET-MAD, first guess at the structure, which DFT may not use (18 atoms): 13 s on 4 vCPUs (Intel Xeon).", "r²SCAN+rVV10 single point, 2 runs (18 atoms): 7 s (15 k-points) and 15 s (18 k-points, spin-polarised) on 4 vCPUs (AMD EPYC).", "r²SCAN+rVV10 relaxation, 2 runs (18 atoms): 8 s (18 k-points, 6 steps) and 13 s (56 k-points, 2 steps) on 16 vCPUs.", "r²SCAN+rVV10 single point with band energies (18 atoms, 18 k-points, bands at 32 k-points): 16 s on 16 vCPUs (Intel Xeon).", "r²SCAN+rVV10 single point with band energies (18 atoms, 18 k-points, bands at 4 k-points): 10 s on 4 vCPUs (AMD EPYC).", "r²SCAN+rVV10+SOC single point with band energies, 2 runs (18 atoms, 15 k-points): 10 s (with a search for the band edges over many further k-points) and 21 s (bands at 8 k-points) on 16 vCPUs.", "Together these used 21 vCPU-minutes."]}}